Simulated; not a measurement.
{"formula": "VRhGe", "space_group": "Pnma", "property": "orbital make-up of the electronic states", "method": {"name": "r²SCAN, with Löwdin's projections of the states", "program": "our DFT code", "known_error": "In our tests on 61 crystals, our DFT code and VASP agreed within 0.05 eV on a centre and 1 point on a share nine times in ten, but another choice of orbitals often changes a share by 10 to 60% of itself, and typically moves a centre by 0.1 eV, or by 0.3 for an early metal's d and 0.7 for a metal's p."}, "notes": ["Our DFT code projects the states on free atoms' orbitals, made orthogonal by Löwdin's method, and our own script averages over energy, so counts and shares are approximate.", "A shell's centre is the mean energy of the middle 80% of its filled states, over all its element's atoms, and its marks are the means around their 10% and 90% points. Its count includes its share of the bonds, so a formally empty shell has one too.", "Energies are from the Fermi level, and states are counted down to −12 eV, or −17 for V 3d, Ge 4s and Ge 4p. A shell may have gaps between its marks, so its centre is a mean and needn't be a level. Weight in a distant band can pull a mark far out, and the centre too.", "Densities of states are of both spins, and are converged to about 5%, except beside narrow peaks and in dips. Those at the Fermi level are averaged over about 0.1 eV, so beside a steep edge they take in its tail.", "The rest of the states lies in shells that aren't named, such as most elements' outer s, or in no orbital, as between the atoms. Most metals' empty p shells aren't projected on, so their neighbours' counts and shares take in part of that weight.", "The remaining notes are on the crystal's structure and ground state.", "r²SCAN can give a metal moments that are too large, or that the real one lacks, and can choose the wrong order.", "r²SCAN's large moments on V made several metals' volumes over 5% too large in our tests."], "caution": "The crystal's structure or ground state is in some doubt; see the notes after the results.", "structure": {"cell": {"a": 6.022, "b": 3.979, "c": 7.308}, "sites": [["V", "4c", 0.0302, 0.25, 0.1962], ["Rh", "4c", 0.1552, 0.25, 0.5583], ["Ge", "4c", 0.2501, 0.25, 0.8824]], "relaxed_in": "r²SCAN", "starting_structure": "a calculated one from the Open Quantum Materials Database"}, "values": {"filled_shells": {"V 3d": {"electrons_per_atom": 3.8, "centre_eV": -1.52, "lower_mark_eV": -4.4, "upper_mark_eV": -0.3}, "Rh 4d": {"electrons_per_atom": 8.4, "centre_eV": -3.01, "lower_mark_eV": -5.1, "upper_mark_eV": -1.1}, "Ge 4s": {"electrons_per_atom": 1.4, "centre_eV": -9.56, "lower_mark_eV": -10.6, "upper_mark_eV": -5.0}, "Ge 4p": {"electrons_per_atom": 3.0, "centre_eV": -3.83, "lower_mark_eV": -5.7, "upper_mark_eV": -1.0}}, "states_at_the_fermi_level_per_eV_per_atom": 0.77, "mean_states_per_eV_per_atom_in_ranges_from_the_fermi_level": {"−1.5 to 0 eV": 0.96, "−0.3 to 0 eV": 0.77, "0 to 0.3 eV": 0.47, "0 to 1.5 eV": 0.63}, "shares_at_the_fermi_level_percent": {"V 3d": 62, "Rh 4d": 23, "Ge 4p": 10, "Ge 4s": 1, "the rest": 4}, "states_at_the_fermi_level_per_eV_per_atom_of_its_element": {"V 3d": 1.44, "Rh 4d": 0.52, "Ge 4s": 0.032, "Ge 4p": 0.23}}, "ground_state": {"method": "r²SCAN", "program": "our DFT code", "energy_above_hull_meV_per_atom": 0, "magnetic_order": "antiferromagnetic"}, "notes_on_the_results": {"notes": ["Within 1.5 eV of the Fermi level the density of states, per eV and atom and averaged over about 0.1 eV, is highest (1.25) at +1.10 eV. Within 1.5 eV of the Fermi level it is lowest (0.28) at +0.55 eV.", "The remaining notes are on the crystal's structure and ground state.", "Learned potentials relaxed some other structures of this formula and put them higher, and DFT didn't calculate them, so one may still be lower."]}, "run_times": {"this_property": ["Our DFT code, r²SCAN single point with density of states (12 atoms, 270 k-points, 1,683-point k-mesh for the density of states, spin-polarised): 2.0 min on 16 vCPUs (AMD EPYC)."]}}